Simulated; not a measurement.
{"series": "CH2CHC(C)O* → CHCHC(C)O* + H*, on the clean faces of conductors", "what_changes": "the face", "about": "These values are gathered from the members' own records, and the series may have further members that aren't given here. A pair of members is compared in the methods that have both. The methods disagree on it if two put it in opposite orders, each by more than any stated margin, and it's otherwise too close to tell if one is within that margin. Signs are counted likewise. A percentage is null where the mean size is within the margin. Agreement between methods doesn't show that they're right.", "quantities": [{"quantity": "the reaction's energy, in eV", "methods_and_checks": ["Plane-wave PAW DFT. rev-vdW-DF2 made the structures and vibrations, from starts that learned potentials proposed, and r²SCAN+rVV10, optB88-vdW and RPBE are single points on those structures. optB88-vdW is close kin to rev-vdW-DF2, so their agreement shows little, and RPBE has no dispersion, so it binds large fragments too weakly. A star marks what is adsorbed. Each fragment is alone in its cell on a clean face, where a film that grows is crowded and rough. Energies are electronic, with no zero-point energy unless they say so. Against 9 binding energies of H, O and small molecules on Ru, Rh and Ir, derived from measurements, the mean absolute error was 0.33 eV (29% of the mean size) in rev-vdW-DF2, 0.49 (43%) in r²SCAN+rVV10, 0.33 (29%) in optB88-vdW and 0.29 (25%) in RPBE. In rev-vdW-DF2, all of them were too strong. RPBE's error is mostly that of NH₃ and two alkanes, which it binds too weakly or not at all. In rev-vdW-DF2, 7 differences between them of over 0.2 eV (0.61 on average) were 25% off, and 100% had the right sign. So rev-vdW-DF2 missed our pass mark (0.2 eV and 25%, with differences under 50% off and 85% right in sign). Trends between faces are barely tested. No measured case had a halogen, a precursor or a large ligand, or was on Mo or a compound."], "members": [{"member": "Mo(321)", "rev-vdW-DF2": -0.57, "r²SCAN+rVV10": -0.62, "optB88-vdW": -0.47, "RPBE": -0.23}, {"member": "Ru(10-15)", "rev-vdW-DF2": 0.07, "r²SCAN+rVV10": 0.0, "optB88-vdW": 0.21, "RPBE": 0.34}], "agreement": {"margin": 0.05, "all methods but RPBE": {"on_each_member's_sign": {"agree": 1, "disagree": 0, "too_close_to_tell": 1}, "on_each_pair's_order": {"agree": 1, "disagree": 0}}, "all methods": {"on_each_member's_sign": {"agree": 1, "disagree": 0, "too_close_to_tell": 1}, "on_each_pair's_order": {"agree": 1, "disagree": 0}}, "r²SCAN+rVV10 against rev-vdW-DF2": {"on_each_member's_sign": {"agree": 1, "disagree": 0, "too_close_to_tell": 1}, "on_each_pair's_order": {"agree": 1, "disagree": 0}, "mean_difference": -0.06, "mean_absolute_difference_as_percent_of_the_mean_size": 18.8, "mean_absolute_difference_in_changes_between_members_as_percent_of_their_mean_size": 3.1}, "optB88-vdW against rev-vdW-DF2": {"on_each_member's_sign": {"agree": 2, "disagree": 0}, "on_each_pair's_order": {"agree": 1, "disagree": 0}, "mean_difference": 0.12, "mean_absolute_difference_as_percent_of_the_mean_size": 37.5, "mean_absolute_difference_in_changes_between_members_as_percent_of_their_mean_size": 6.3}, "RPBE against rev-vdW-DF2": {"on_each_member's_sign": {"agree": 2, "disagree": 0}, "on_each_pair's_order": {"agree": 1, "disagree": 0}, "mean_difference": 0.305, "mean_absolute_difference_as_percent_of_the_mean_size": 95.3, "mean_absolute_difference_in_changes_between_members_as_percent_of_their_mean_size": 10.9}}}, {"quantity": "the barrier, as the rise from the reactants to the highest of them, the top and the products, in eV", "methods_and_checks": ["Plane-wave PAW DFT. rev-vdW-DF2 made the structures and vibrations, from starts that learned potentials proposed, and r²SCAN+rVV10, optB88-vdW and RPBE are single points on those structures. optB88-vdW is close kin to rev-vdW-DF2, so their agreement shows little, and RPBE has no dispersion, so it binds large fragments too weakly. A star marks what is adsorbed. Each fragment is alone in its cell on a clean face, where a film that grows is crowded and rough. Energies are electronic, with no zero-point energy unless they say so. Against 15 barriers of small molecules on Ru, Rh, Ir and NiAl, derived from measurements (three are those of functionals that match molecular beams, one of them RPBE), the mean absolute error was 0.41 eV (46% of the mean size) in rev-vdW-DF2, 0.50 (55%) in r²SCAN+rVV10, 0.35 (39%) in optB88-vdW and 0.16 (18%) in RPBE. On average rev-vdW-DF2 put the 7 from the gas 0.56 eV (77%) too low, the 5 splittings on the surface 0.29 eV (31%) too low and the 3 recombinations 0.28 eV (22%) too high. In rev-vdW-DF2, 29 differences between them of over 0.2 eV (0.87 on average) were 58% off, and 86% had the right sign. So rev-vdW-DF2 missed our pass mark (0.2 eV and 25%, with differences under 50% off and 85% right in sign). RPBE met it. Trends between faces are barely tested. No measured case had a halogen, a precursor or a large ligand, or was on Mo or a silicide."], "members": [{"member": "Mo(321)", "rev-vdW-DF2": 0.32, "r²SCAN+rVV10": 0.33, "optB88-vdW": 0.46, "RPBE": 0.61}, {"member": "Ru(10-15)", "rev-vdW-DF2": 0.95, "r²SCAN+rVV10": 0.97, "optB88-vdW": 1.0, "RPBE": 1.09}], "agreement": {"margin": 0.05, "all methods but RPBE": {"on_each_member's_sign": {"agree": 2, "disagree": 0}, "on_each_pair's_order": {"agree": 1, "disagree": 0}}, "all methods": {"on_each_member's_sign": {"agree": 2, "disagree": 0}, "on_each_pair's_order": {"agree": 1, "disagree": 0}}, "r²SCAN+rVV10 against rev-vdW-DF2": {"on_each_member's_sign": {"agree": 2, "disagree": 0}, "on_each_pair's_order": {"agree": 1, "disagree": 0}, "mean_difference": 0.015, "mean_absolute_difference_as_percent_of_the_mean_size": 2.4, "mean_absolute_difference_in_changes_between_members_as_percent_of_their_mean_size": 1.6}, "optB88-vdW against rev-vdW-DF2": {"on_each_member's_sign": {"agree": 2, "disagree": 0}, "on_each_pair's_order": {"agree": 1, "disagree": 0}, "mean_difference": 0.095, "mean_absolute_difference_as_percent_of_the_mean_size": 15.0, "mean_absolute_difference_in_changes_between_members_as_percent_of_their_mean_size": 14.3}, "RPBE against rev-vdW-DF2": {"on_each_member's_sign": {"agree": 2, "disagree": 0}, "on_each_pair's_order": {"agree": 1, "disagree": 0}, "mean_difference": 0.215, "mean_absolute_difference_as_percent_of_the_mean_size": 33.9, "mean_absolute_difference_in_changes_between_members_as_percent_of_their_mean_size": 23.8}}}]}